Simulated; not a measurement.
{"formula": "Hf5Fe4In", "space_group": "P4/mmm", "property": "altermagnetism and spin splitting", "method": {"name": "r²SCAN", "program": "dft", "known_error": "Its classing of a given order agreed with a second analysis for all 137 antiferromagnets in our tests, so it is as sure as the calculated order and structure."}, "notes": ["The values leave out spin–orbit coupling.", "The remaining notes are on the crystal's structure and ground state.", "r²SCAN puts the magnetic metals Cr, Fe and Co too low in energy beside many of their compounds, so one that has been made can seem unstable, most of all where that element is among its competing phases.", "r²SCAN can give a metal moments that are too large, or that the real one lacks, and can choose the wrong order."], "caution": "The crystal's structure or ground state is in some doubt; see the notes after the results.", "structure": {"cell": {"a": 3.16, "c": 16.837}, "sites": [["Hf", "1a", 0, 0, 0], ["Hf", "2g", 0, 0, 0.186], ["Hf", "2g", 0, 0, 0.3719], ["Fe", "2h", 0.5, 0.5, 0.0938], ["Fe", "2h", 0.5, 0.5, 0.2836], ["In", "1d", 0.5, 0.5, 0.5]], "relaxed_in": "r²SCAN", "starting_structure": "a calculated one from the Alexandria database"}, "values": {"is_altermagnet": false, "largest_spin_moment_within_a_sphere_μB": 1.45}, "ground_state": {"method": "r²SCAN", "program": "dft", "energy_above_hull_meV_per_atom": 85, "magnetic_order": "antiferromagnetic"}, "notes_on_the_results": {"notes": ["In the calculated order, spins are opposed in 2/5 of the Fe1–Fe1 pairs at 3.16 Å and in half of the Fe2–Fe2 pairs at 3.16 Å. An element's sites are numbered as they come in the structure. The real crystal's pattern can be another.", "It isn't an altermagnet, since a translation takes one spin's atoms to the other's, which makes the two spins' bands the same at every k-point. None of the orders that were searched is one.", "The remaining notes are on the crystal's structure and ground state.", "In its magnetic order, a distortion strains the crystal by up to 0.9%, which is averaged out in the structure that is given."]}}